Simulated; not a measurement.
{"formula": "K4TlCe3Se8", "space_group": "R-3m", "property": "electric field gradients and quadrupole couplings", "method": {"name": "r²SCAN+rVV10", "program": "dft", "known_error": "In our tests on 74 crystals, none a known magnet or with a U, 83 quadrupole couplings lay typically 10% from the measured ones, but small ones can be far off, and in four salts with nearly degenerate d orbitals Fe's Mössbauer splittings were mostly 1.6 to 3 times too large."}, "notes": ["The gradients are for atoms at rest. Vzz is the tensor's principal value of largest size. A coupling is the size of eQVzz/h, for the isotope's tabulated quadrupole moment Q (Stone, IAEA, INDC(NDS)-0833, 2021). A site's number counts its element's sites in the structure's order.", "Spin–orbit coupling is left out, which can move the gradients at and beside Tl and Ce. In our tests it moved some heavy elements' by next to nothing, and Bi's in Bi₂Se₃ by over half.", "We haven't compared a gradient at Tl with measurement, so the known error doesn't cover it.", "The gradients are those of the magnetic state, whose order, uneven filling of the orbitals or slight distortion can give a site a gradient or an asymmetry that the structure's symmetry forbids. Where it makes a site's atoms differ, the largest is given. An NQR line leaves out the hyperfine field of that order, which would split it.", "The remaining notes are on the crystal's structure and ground state.", "r²SCAN leaves the 4f electron of trivalent Ce at the Fermi level, which can make an insulator a metal. A partly filled 4f shell has several states in r²SCAN, and a calculation can end in one that is up to 0.1 eV per atom above the lowest.", "r²SCAN+rVV10 can give a metal moments that are too large, or that the real one lacks, and can choose the wrong order."], "caution": "Some of these results are doubtful; see the notes after them.", "values": {"sites": {"K1": {"Vzz_1e21_V_per_m2": -1.59, "asymmetry": 0.0, "Vzz_axis": "along c", "isotope": "39K", "quadrupole_coupling_size_MHz": 2.32, "highest_NQR_line_MHz": 1.16}, "K2": {"Vzz_1e21_V_per_m2": -1.07, "asymmetry": 0.25, "Vzz_axis": "along c", "isotope": "39K", "quadrupole_coupling_size_MHz": 1.55, "highest_NQR_line_MHz": 0.785}, "Tl": {"Vzz_1e21_V_per_m2": 1.74, "asymmetry": 0.0}, "Ce": {"Vzz_1e21_V_per_m2": null}, "Se1": {"Vzz_1e21_V_per_m2": -0.13, "asymmetry": 0.0}, "Se2": {"Vzz_1e21_V_per_m2": 11.2, "asymmetry": 0.02}}}, "structure": {"cell": {"a": 8.647, "c": 22.638}, "sites": [["K", "3a", 0, 0, 0], ["K", "9e", 0.5, 0, 0], ["Tl", "3b", 0, 0, 0.5], ["Ce", "9d", 0.5, 0, 0.5], ["Se", "6c", 0, 0, 0.2376], ["Se", "18h", 0.1627, 0.8373, 0.0959]], "relaxed_in": "r²SCAN+rVV10", "starting_structure": "a calculated one from the Alexandria database"}, "ground_state": {"method": "r²SCAN+rVV10", "program": "dft", "energy_above_hull_meV_per_atom": 28, "magnetic_order": "ferromagnetic", "kind_of_order_is_decided_in_this_method": false}, "notes_on_the_results": {"notes": ["In 10²¹ V/m², Vzz comes out as +3.98 (asymmetry 0.05) at Ce. That isn't given as a value, since the f shell may be partly filled, and this calculation can't be relied on for which of its orbitals are filled.", "At Tl, Se1 and Se2, a coarser mesh of k-points may change the gradient by up to a quarter, or by 0.04 × 10²¹ V/m² where it is small.", "The remaining notes are on the crystal's structure and ground state.", "The magnetic order is undecided, since the lowest states are too close to rank with confidence.", "The magnetic order is in doubt, since the runs that ranked the orders may have filled the orbitals differently.", "The ground state's Fermi level lies about 0.3 eV below a gap of about 0.5 eV, with 2 holes between them for every 16 atoms."]}, "run_times": {"this_property": ["r²SCAN+rVV10 single point with electric field gradients, 2 runs (16 atoms, spin-polarised): 2.3 min (432 k-points) and 2.9 min (6×6×6 k-mesh) on 16 vCPUs."]}}